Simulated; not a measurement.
{"formula": "C22H24N4O4Zn", "space_group": "P-1", "property": "refractive index and optical absorption", "method": {"name": "r²SCAN+rVV10 by independent particles, moved to HSE06's gap, without excitons, local fields, phonons or spin–orbit coupling", "program": "dft", "known_error": "In our tests on 54 crystals with direct gaps over 1.2 eV, it missed the refractive index measured below the gap by 3% on average, while Abbe numbers were about a quarter too high, and absorption near the edge was often only half the measured."}, "notes": ["Local fields would lower the index and the absorption most for light polarised perpendicular to its chains.", "The onsets share the error of HSE06's gap. In our tests on 150 semiconductors to which it gave 1 to 4 eV, HSE06 missed the measured gap by 0.3 eV on average, and was up to about 1 eV too narrow in ionic ones.", "Coordinates of k are in the reciprocal axes of the conventional cell.", "The remaining notes are on the crystal's structure and ground state.", "The gap in r²SCAN+rVV10 is typically 20 to 30% too narrow, by our tests."], "structure": {"cell": {"a": 6.877, "b": 8.17, "c": 9.803, "alpha": 82.42, "beta": 73.13, "gamma": 75.07}, "sites": [["N", "2i", 0.0771, 0.0431, 0.4933], ["N", "2i", 0.2708, 0.8917, 0.8213], ["H", "2i", 0.0796, 0.6785, 0.4084], ["H", "2i", 0.0772, 0.4793, 0.3533], ["H", "2i", 0.0952, 0.7566, 0.7658], ["H", "2i", 0.162, 0.4688, 0.7777], ["H", "2i", 0.1966, 0.956, 0.2887], ["H", "2i", 0.2992, 0.5689, 0.2829], ["H", "2i", 0.3273, 0.3784, 0.0942], ["H", "2i", 0.3037, 0.2391, 0.5286], ["H", "2i", 0.35, 0.5, 0.9281], ["H", "2i", 0.3652, 0.6577, 0.5417], ["H", "2i", 0.471, 0.0169, 0.862], ["H", "2i", 0.5148, 0.2943, 0.9408], ["Zn", "1a", 0, 0, 0], ["C", "2i", 0.0409, 0.696, 0.2], ["C", "2i", 0.1145, 0.3577, 0.8369], ["C", "2i", 0.1287, 0.5972, 0.3184], ["C", "2i", 0.2018, 0.2901, 0.9511], ["C", "2i", 0.2113, 0.0284, 0.37], ["C", "2i", 0.2445, 0.7916, 0.734], ["C", "2i", 0.3566, 0.3727, 0.9793], ["C", "2i", 0.3956, 0.7379, 0.6093], ["C", "2i", 0.3915, 0.1019, 0.3382], ["C", "2i", 0.4216, 0.2061, 0.4293], ["C", "2i", 0.4506, 0.9405, 0.787], ["O", "2i", 0.1168, 0.8218, 0.1417], ["O", "2i", 0.164, 0.1614, 0.0329]], "relaxed_in": "r²SCAN+rVV10", "starting_structure": "a measured one from the Crystallography Open Database"}, "values": {"refractive_index_at_long_wavelengths": 1.81, "electronic_permittivity": 3.26, "refractive_index_at_589_nm": 1.89, "refractive_index_at_589_nm_by_polarisation": {"at 35° from b": 1.62, "at 12° from c": 1.83, "at 27° from a": 2.17}, "birefringence_at_long_wavelengths": 0.426, "birefringence_at_589_nm": 0.545, "abbe_number": 11, "onset_of_direct_absorption_at_1_per_μm_eV": 3.15, "onset_above_band_gap_eV": 0.28, "onset_of_direct_absorption_at_10_per_μm_eV": 3.62, "direct_absorption_at_589_nm_per_μm": 0, "efficiency_of_an_ideal_solar_cell_0.5_μm_thick_by_direct_absorption_percent": 3.8}, "ground_state": {"method": "r²SCAN+rVV10", "program": "dft", "energy_above_hull_meV_per_atom": 207, "magnetic_order": "none"}, "notes_on_the_results": {"notes": ["Every transition is moved up by 1.01 eV, which makes the least direct gap 2.89 eV, as in HSE06. The band gap in HSE06 is 2.87 eV, and without phonons nothing is absorbed between the two.", "The transition across r²SCAN+rVV10's least direct gap, at the zone-boundary point k = (0, 0.5, 0), is weak: its Kane energy 2|p|²/m is 0.04 eV, as a mean over polarisations. The first transition at that point whose mean Kane energy is 1 eV or more lies 1.05 eV higher.", "Some polarisation reaches 1 per μm at 2.90 eV, and at 4.41 eV all of them do, a spread of 1.51 eV. The first polarisation lies at 37° from a and the last at 17° from b, 53° apart. In between, the strongest absorption falls back to 0.48 per μm, at 3.04 eV.", "Up to 10 eV, the mean ε₂, smoothed by 0.1 eV, has 5 peaks, of which the lowest in energy and the most prominent are 6.2 at 3.9 eV, 2.8 at 4.7 eV, 3.5 at 6.6 eV and 1.9 at 7.5 eV.", "Sunlight (AM1.5G) offers 2.6 mA/cm² above the band gap of 2.87 eV, of which a film 500 nm thick on a mirror, with no reflection at its front, absorbs 1.6. With only the radiative loss of a perfect absorber with that gap, a film's efficiency would be 3.8%.", "The remaining notes are on the crystal's structure and ground state.", "Its volume ends 7% smaller than in the measured structure from which it began. The calculation leaves out thermal and zero-point expansion."]}, "run_times": {"this_property": ["HSE06 single point with band energies (55 atoms, 18 k-points, bands at 6 k-points): 26 s on 32 vCPUs (AMD EPYC).", "r²SCAN+rVV10 single point with independent-particle optics (55 atoms, 36 k-points, 211 bands, k·p interpolation between the k-points): 39 s on 16 vCPUs (AMD EPYC).", "r²SCAN+rVV10 single point with independent-particle optics (55 atoms, 36 k-points, 1 k-point for the optics, 70 empty bands): 29 s on 16 vCPUs (AMD EPYC).", "Together these used 32 vCPU-minutes."]}}